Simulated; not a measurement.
{"formula": "CaNi", "space_group": "R-3m", "property": "relaxed structure and formation energy", "method": {"name": "r²SCAN+rVV10", "program": "dft", "known_error": "On layered crystals in our tests, it missed measured formation enthalpies by 0.08 eV per atom and volumes by 1.9% on average. Its competing phases and elements may have used one too. Put on one zero, their energies agreed within 0.13 meV per atom in nine of ten, but about one magnetic run in fifty ended in another state."}, "notes": ["A learned potential took the relaxation's first steps, and DFT finished it. No distortion of lower symmetry was looked for, except any that an order of spins or orbitals brings, so the crystal may be unstable against one.", "The hull is built from a list of measured and predicted phases of these elements, in the same method. Most of those were relaxed by a learned potential and then loosely by DFT, which in a few left the potential's cell as it was.", "In our tests the cohesive energies of 22 transition metals missed by 0.4 eV per atom on average, and a compound carries its elements' errors in proportion.", "The states at the Fermi level are averaged over about 0.1 eV.", "The formation energy is relative to fcc Ca and ferromagnetic fcc Ni."], "caution": "Some of these results are doubtful; see the notes after them.", "values": {"formation_energy_eV_per_atom": -0.084, "energy_above_hull_meV_per_atom": 7, "cohesive_energy_eV_per_atom": 3.65, "band_gap_eV": 0.0, "states_at_fermi_level_per_eV_per_atom": 0.67, "unenhanced_sommerfeld_coefficient_mJ_per_K2_per_mol_of_atoms": 1.58, "density_g_per_cm3": 3.37, "volume_Å3_per_atom": 24.33, "magnetic_order": "ferromagnetic", "kind_of_order_is_decided_in_this_method": false, "net_moment_μB_per_formula_unit": 0.11, "dimensions_of_bonding": 2, "is_polar": false, "nearest_neighbours_Å": {"Ni–Ni": 2.26, "Ca–Ni": 2.94}, "neighbours": {"Ca": "6 Ni (3 at 2.94 and 3 at 2.95 Å)", "Ni": "3 Ni at 2.26 Å and 6 Ca (3 at 2.94 and 3 at 2.95 Å)"}, "shortest_distances_of_other_pairs_Å": {"Ca–Ca": 3.77}, "lowest_mixture_of_other_formulas": [{"formula": "Ca3Ni2", "space_group": "C2/m", "share_of_atoms": 0.625, "formation_energy_eV_per_atom": -0.078, "structure_is_from": "our own calculations"}, {"formula": "CaNi2", "space_group": "Fd-3m", "share_of_atoms": 0.375, "formation_energy_eV_per_atom": -0.113, "structure_is_from": "the Materials Project"}], "energy_above_that_mixture_meV_per_atom": 7}, "structure": {"cell": {"a": 3.919, "c": 21.954}, "sites": [["Ca", "6c", 0, 0, 0.086], ["Ni", "6c", 0, 0, 0.3331]], "relaxed_in": "r²SCAN+rVV10", "before_relaxation": {"source": "a calculated one from the Alexandria database", "space_group": "R-3m", "cell": {"a": 3.976, "c": 21.886}, "sites": [["Ca", "6c", 0, 0, 0.0866], ["Ni", "6c", 0, 0, 0.3331]]}}, "notes_on_the_results": {"notes": ["The strongest bonds, judged by their lengths, form layers, and the shortest contact between those is Ca–Ca at 4.20 Å.", "Only estimates put some other structures of this formula higher, so one may still be lower. They rest partly on a stored DFT result in the DFT code's r²SCAN, shifted by a fit to the scale of the DFT code's r²SCAN+rVV10, and partly on a structure that a learned potential relaxed, and DFT didn't. The nearest are in space groups Pnma and Pm-3m, and are estimated to lie about 30 and 215 meV per atom higher.", "The relaxed crystal is itself among the listed phases, one from Alexandria.", "The magnetic order is undecided, since the lowest states are too close to rank with confidence. DFT often gives a metal weak moments that the real one lacks, so this one's may not be real."]}, "run_times": {"relaxation_and_ground_state": ["The learned potential PET-OMat, first guess at the structure, which DFT may not use (4 atoms): 10 s on 4 vCPUs (AMD EPYC).", "r²SCAN+rVV10 single point, 7 runs: from 8 s (4 atoms, 108 k-points, spin-polarised) to 15 s (4 atoms, 392 k-points, spin-polarised, light settings) on 4 vCPUs (AMD EPYC), summing to 72 s.", "r²SCAN+rVV10 single point, 4 runs (8 atoms, 196 k-points, spin-polarised, light settings): 9 to 11 s each on 16 vCPUs (AMD EPYC), summing to 39 s.", "r²SCAN+rVV10 relaxation, 4 runs: from 16 s (4 atoms, 400 k-points, spin-polarised, 6 steps) to 41 s (8 atoms, 1,352 k-points, spin-polarised, 5 steps) on 16 vCPUs (AMD EPYC), summing to 98 s.", "r²SCAN+rVV10 single point with band energies (4 atoms, 2,704 k-points, bands at 276 k-points, spin-polarised): 23 s on 16 vCPUs (AMD EPYC).", "Together these used 48 vCPU-minutes."]}}